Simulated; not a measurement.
{"formula": "Ti2Fe21B6", "space_group": "Fm-3m", "property": "magnetic ground state among collinear orders", "method": {"name": "r²SCAN", "program": "dft", "known_error": "On metals of V to Ni other than oxides and halides in our tests, it told rightly whether a magnet has a net moment or is an antiferromagnet in 82 of 96, made strong magnets' net moments 14% too large on average, and gave moments to 13 of 22 that have no magnetic order. Its competing phases and elements may have used any of our builds. Put on one zero, their energies agreed within 0.13 meV per atom in nine of ten, but about one magnetic run in fifty ended in another state."}, "notes": ["The moments are spins alone, and a site's is that within a sphere whose radius is about 0.4 of its atom's shortest bond.", "A label such as Fe1 counts that element's sites, in the structure's order.", "Moments that are too large can reverse the polarisation's sign, as they do in iron.", "r²SCAN puts the magnetic metals Cr, Fe and Co too low in energy beside many of their compounds, so one that has been made can seem unstable, most of all where that element is among its competing phases.", "In our tests r²SCAN made most magnetic metals' net moments too large, a few by over half. A weak moment can be several times too large, and even a large one may not be real."], "caution": "Some of these results are doubtful; see the notes after them.", "structure": {"cell": {"a": 10.712}, "sites": [["Ti", "8c", 0.25, 0.25, 0.25], ["Fe", "4a", 0, 0, 0], ["Fe", "32f", 0.3843, 0.3843, 0.3843], ["Fe", "48h", 0, 0.1721, 0.1721], ["B", "24e", 0.2733, 0, 0]], "relaxed_in": "r²SCAN", "starting_structure": "a calculated one from the Alexandria database"}, "values": {"magnetic_order": "ferrimagnetic", "kind_of_order_is_decided_in_this_method": true, "net_moment_μB_per_formula_unit": 48.2, "magnetisation_T": 1.83, "site_moments_μB": {"Ti": -1.0, "Fe1": 3.0, "Fe2": 2.3, "Fe3": 2.64, "B": -0.21}, "spin_polarisation_at_fermi_level_percent": -40, "list_of_orders": [{"order": "parallel spins on Fe1, Fe2 and Fe3 with Ti opposed", "energy_meV_per_magnetic_atom": 0}, {"order": "spins opposed in none of the Fe3–Fe3 pairs at 2.36 Å, none of the Fe2–Fe2 pairs at 2.48 Å, all of the Fe2–Ti pairs at 2.49 Å and all of the Fe1–Fe3 pairs at 2.61 Å", "energy_meV_per_magnetic_atom": 46}, {"order": "spins opposed in none of the Fe3–Fe3 pairs at 2.36 Å, none of the Fe2–Fe2 pairs at 2.48 Å, all of the Fe2–Ti pairs at 2.49 Å and 1/3 of the Fe1–Fe3 pairs at 2.61 Å", "energy_meV_per_magnetic_atom": 178}]}, "ground_state": {"method": "r²SCAN", "program": "dft", "energy_above_hull_meV_per_atom": 75}, "notes_on_the_results": {"notes": ["By their coarse meshes of k-points, the list's energies can be several meV off.", "The polarisation is averaged over about 0.1 eV, and is negative since it favours the minority spin.", "This is the lowest state found from 16 collinear starts. The list's distances and energies, per Fe, are from rougher runs with fewer k-points, on the structure relaxed from parallel spins. With the two compared states relaxed and with the full k-points, the best other state whose large spins aren't parallel lies 45 meV per Fe higher. The list leaves out further states, from +200 up."]}}